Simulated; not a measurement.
{"formula": "CdSe2", "space_group": "Pa-3", "property": "Bader charges", "method": {"name": "r²SCAN+rVV10, with Bader's analysis of the density", "program": "our DFT code", "known_error": "In our tests on over 100 crystals, our DFT code's and VASP's mean charges of an element differed by 0.01 e in the median, and by about 0.3 e at most, in perchlorates, where our DFT code's match a calculation with all the electrons."}, "notes": ["A Bader charge is not an oxidation state: in a salt it's usually smaller, and in an alloy it also counts how the atoms share the space.", "Our own script averages the atoms' charges, and gives any maximum of the density on a bond between two like atoms of a non-metal or metalloid to those atoms."], "caution": "The crystal's structure or ground state is in some doubt; see the notes after the results.", "structure": {"cell": {"a": 6.639}, "sites": [["Cd", "4a", 0, 0, 0], ["Se", "8c", 0.397, 0.397, 0.397]], "relaxed_in": "r²SCAN+rVV10", "starting_structure": "a calculated one from the Materials Project"}, "values": {"mean_charges_e": {"Cd": 0.87, "Se": -0.44}, "mean_basin_volumes_Å3": {"Cd": 18.0, "Se": 27.6}}, "ground_state": {"method": "r²SCAN+rVV10", "program": "our DFT code", "energy_above_hull_meV_per_atom": 18, "magnetic_order": "none"}, "notes_on_the_results": {"notes": ["The remaining notes are on the crystal's structure and ground state.", "At its size, the gap in r²SCAN+rVV10 is typically 20 to 40% too narrow, by our tests, and can be under half the real one."]}, "run_times": {"this_property": ["Our DFT code, r²SCAN+rVV10 single point with Bader charges (12 atoms, 128 k-points): 20 s on 4 vCPUs (AMD EPYC)."]}}